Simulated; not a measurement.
{"formula": "La5BiTe5", "space_group": "C2/m", "property": "relaxed structure and formation energy", "method": {"name": "r²SCAN+rVV10", "program": "dft"}, "notes": ["A learned potential took the relaxation's first steps, and DFT finished it. No distortion of lower symmetry was looked for, except any that an order of spins or orbitals brings, so the crystal may be unstable against one.", "The values with spin–orbit coupling rest on a further run, with no atom moved. All the others leave it out.", "The hull is built from a list of measured and predicted phases of these elements, in the same method. Most of those were relaxed by a learned potential and then loosely by DFT, which in a few left the potential's cell as it was.", "Without spin–orbit coupling, which lowers free atoms of Tl, Pb, Bi and Po, the cohesive energy is too high.", "The states at the Fermi level are averaged over about 0.1 eV.", "A label such as La1 counts that element's sites, in the structure's order.", "The formation energy is relative to double hcp La, rhombohedral Bi and trigonal Te.", "Our list of phases has no other structure of this formula, so none was compared."], "values": {"formation_energy_eV_per_atom": -1.743, "energy_above_hull_meV_per_atom": 30, "cohesive_energy_eV_per_atom": 5.03, "band_gap_eV": 0.0, "states_at_fermi_level_per_eV_per_atom": 0.38, "unenhanced_sommerfeld_coefficient_mJ_per_K2_per_mol_of_atoms": 0.89, "density_g_per_cm3": 6.29, "volume_Å3_per_atom": 37.02, "magnetic_order": "none", "formation_energy_with_spin_orbit_eV_per_atom": -1.735, "band_gap_with_spin_orbit_eV": 0.0, "states_at_fermi_level_with_spin_orbit_per_eV_per_atom": 0.38, "dimensions_of_bonding": 3, "is_polar": false, "nearest_neighbours_Å": {"La–Te": 3.19, "La–Bi": 3.24}, "neighbours": {"La1": "4 Te (2 at 3.24 and 2 at 3.25 Å) and 2 Bi at 3.24 Å", "La2 and La3": "5 Te at 3.19 to 3.29 Å and 1 Bi at 3.24 to 3.25 Å", "Bi": "6 La (4 at 3.24 and 2 at 3.25 Å) [octahedron]", "Te1": "4 La at 3.19 Å", "Te2 and Te3": "5 La at 3.23 to 3.29 Å"}, "lowest_mixture_of_other_formulas": [{"formula": "La2Te3", "space_group": "Pnma", "share_of_atoms": 0.455, "formation_energy_eV_per_atom": -1.885, "structure_is_by_analogy": true}, {"formula": "La2BiTe", "space_group": "I4_1/amd", "share_of_atoms": 0.364, "formation_energy_eV_per_atom": -1.598, "structure_is_from": "Alexandria"}, {"formula": "LaTe", "space_group": "Fm-3m", "share_of_atoms": 0.182, "formation_energy_eV_per_atom": -1.842, "structure_is_from": "the Materials Project"}], "energy_above_that_mixture_meV_per_atom": 30}, "structure": {"cell": {"a": 14.46, "b": 6.484, "c": 9.15, "beta": 108.3}, "sites": [["La", "2a", 0, 0, 0], ["La", "4i", 0.3349, 0, 0.6637], ["La", "4i", 0.3358, 0, 0.1725], ["Bi", "2b", 0, 0.5, 0], ["Te", "2d", 0, 0.5, 0.5], ["Te", "4i", 0.1639, 0, 0.3359], ["Te", "4i", 0.1675, 0, 0.8325]], "relaxed_in": "r²SCAN+rVV10", "before_relaxation": {"source": "a guess, made by putting other elements into a known structure and scaling its cell", "space_group": "C2/m", "cell": {"a": 14.61, "b": 6.548, "c": 9.241, "beta": 108.44}, "sites": [["La", "2a", 0, 0, 0], ["La", "4i", 0.3361, 0, 0.667], ["La", "4i", 0.3375, 0, 0.1702], ["Bi", "2b", 0, 0.5, 0], ["Te", "2d", 0, 0.5, 0.5], ["Te", "4i", 0.1661, 0, 0.3351], ["Te", "4i", 0.1675, 0, 0.8328]]}}, "notes_on_the_results": {"notes": ["Through its 4 Te, La1 shares edges with 2 La, and corners with 12 La (La–Te–La 90 to 180°). Through its 5 Te, La2 shares edges with 5 La, and corners with 9 La (La–Te–La 90 to 180°). Through its 5 Te, La3 shares edges with 6 La, and corners with 7 La (La–Te–La 90 to 180°). That count leaves out Bi.", "No lower state came from starting with parallel spins."], "on_the_method": {"known_error": "On compounds with a large volume per atom in our tests, it missed measured formation enthalpies by 0.06 eV per atom and volumes by 1.7% on average. Its competing phases and elements may have used any of our builds. Put on one zero, their energies agreed within 0.13 meV per atom in nine of ten, but about one magnetic run in fifty ended in another state."}}, "run_times": {"relaxation_and_ground_state": ["The learned potential PET-MAD, first guess at the structure, which DFT may not use (11 atoms): 11 s on 4 vCPUs (AMD EPYC).", "r²SCAN+rVV10 single point (11 atoms, 30 k-points, spin-polarised): 17 s on 4 vCPUs (AMD EPYC).", "r²SCAN+rVV10 single point, 3 runs (11 atoms, 96 k-points, light settings): from 10 s to 12 s (spin-polarised) on 16 vCPUs (AMD EPYC), summing to 34 s.", "r²SCAN+rVV10 relaxation, 2 runs (11 atoms): 18 s (108 k-points, 5 steps) and 26 s (240 k-points, 4 steps) on 16 vCPUs (AMD EPYC).", "r²SCAN+rVV10 single point with band energies (11 atoms, 120 k-points, bands at 175 k-points): 27 s on 16 vCPUs (AMD EPYC).", "r²SCAN+rVV10 single point with density of states (11 atoms, 50 k-points, 400-point k-mesh for the density of states): 22 s on 16 vCPUs (AMD EPYC).", "r²SCAN+rVV10+SOC single point with density of states (11 atoms, 50 k-points, 400-point k-mesh for the density of states): 67 s on 16 vCPUs (AMD EPYC).", "Together these used 54 vCPU-minutes."]}}